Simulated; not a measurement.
{"formula": "Si19Te8", "space_group": "R3c", "property": "refractive index and optical absorption", "method": {"name": "r²SCAN by independent particles, moved to HSE06's gap, without excitons, local fields, phonons or spin–orbit coupling", "program": "dft", "known_error": "In our tests on 54 crystals with direct gaps over 1.2 eV, it missed the refractive index measured below the gap by 3% on average, while Abbe numbers were about a quarter too high, and absorption near the edge was often only half the measured."}, "notes": ["If p, d or f levels of Te form a band edge, spin–orbit coupling mixes them, which can brighten a weak or forbidden transition, though not one that parity forbids.", "The onsets share the error of HSE06's gap. In our tests on 150 semiconductors to which it gave 1 to 4 eV, HSE06 missed the measured gap by 0.3 eV on average, and was up to about 1 eV too narrow in ionic ones."], "caution": "Some of these results are doubtful; see the notes after them.", "structure": {"cell": {"a": 14.855, "c": 18.418}, "sites": [["Si", "6a", 0, 0, 0], ["Si", "18b", 0.0089, 0.2475, 0.3937], ["Si", "18b", 0.0583, 0.4876, 0.7486], ["Si", "18b", 0.0887, 0.1819, 0.4748], ["Si", "18b", 0.1063, 0.5477, 0.366], ["Si", "18b", 0.1531, 0.4189, 0.3789], ["Si", "18b", 0.1765, 0.4875, 0.947], ["Te", "6a", 0, 0, 0.1409], ["Te", "6a", 0, 0, 0.3292], ["Te", "18b", 0.0868, 0.4113, 0.5638], ["Te", "18b", 0.2028, 0.4182, 0.7474]], "relaxed_in": "r²SCAN", "starting_structure": "a calculated one from the Alexandria database"}, "values": {"refractive_index_at_long_wavelengths": 4.27, "electronic_permittivity": 18.2, "refractive_index_at_589_nm": 5.96, "refractive_index_at_589_nm_by_polarisation": {"across c": 6.08, "along c": 5.74}, "birefringence_at_long_wavelengths": 0.216, "birefringence_at_589_nm": 0.344, "abbe_number": null, "onset_of_direct_absorption_at_1_per_μm_eV": 1.74, "onset_above_band_gap_eV": 0.33, "onset_of_direct_absorption_at_10_per_μm_eV": 1.91, "direct_absorption_at_589_nm_per_μm": 27, "efficiency_of_an_ideal_solar_cell_0.5_μm_thick_by_direct_absorption_percent": 23.0}, "ground_state": {"method": "r²SCAN", "program": "dft", "energy_above_hull_meV_per_atom": 109, "magnetic_order": "none"}, "notes_on_the_results": {"notes": ["Every transition is moved up by 0.29 eV, which makes the least direct gap 1.44 eV, as in HSE06. The band gap in HSE06 is 1.41 eV, and without phonons nothing is absorbed between the two.", "The transition across r²SCAN's least direct gap, at Γ, is weak: its Kane energy 2|p|²/m is 0.12 eV, as a mean over polarisations (0.18 across c and 0.00 along c). That is summed over the 2 transitions within about 0.03 eV of the lowest. The first transition at that point whose mean Kane energy is 1 eV or more lies 0.36 eV higher.", "Direct absorption that is under 1 per μm, but can still matter in a thick piece, begins at the least direct gap of 1.44 eV.", "The polarisations' onsets lie close together: their spread, from where one reaches 1 per μm to where all do, is 0.05 eV.", "Up to 8 eV, the mean ε₂, smoothed by 0.1 eV, has a peak of 29 at 3.5 eV.", "Light of 589 nm lies above the direct gap, so the index there is the real part of a complex one, which we haven't tested and which can change fast with the wavelength. The mean index doesn't rise from 656 nm to 486, where it is 5.89 and 5.44, so it has no Abbe number.", "Sunlight (AM1.5G) offers 32.3 mA/cm² above the band gap of 1.41 eV, of which a film 500 nm thick on a mirror, with no reflection at its front, absorbs 22.5. With only the radiative loss of a perfect absorber with that gap, a film's efficiency would be 23.0%.", "Spin–orbit coupling, which is left out, narrows the least direct gap by 0.13 eV, and may move the onsets by as much.", "The remaining notes are on the crystal's structure and ground state.", "Without spin–orbit coupling, a narrow gap in r²SCAN of a compound of Sb, Te, Hg or Tl can be too wide as well as too narrow."]}, "run_times": {"this_property": ["HSE06 single point with band energies (54 atoms, 4 k-points, bands at 4 k-points): 89 s on 32 vCPUs (Intel Xeon).", "r²SCAN single point with independent-particle optics (54 atoms, 3×3×3 k-mesh, 423 bands, k·p interpolation between the k-points): 83 s on 16 vCPUs (AMD EPYC).", "r²SCAN single point with independent-particle optics (54 atoms, 3×3×3 k-mesh, 1 k-point for the optics, 76 empty bands): 62 s on 16 vCPUs (AMD EPYC).", "Together these used 86 vCPU-minutes."]}}